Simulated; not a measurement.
{"material": "amorphous Ta₆₁Ti₂₈Hf₁₁ oxide", "nominal_atomic_percent": {"Hf": 3.33, "O": 69.74, "Ta": 18.46, "Ti": 8.47}, "how_its_cells_were_made": "The learned potential PET-MAD-S 1.6 cooled 6 melts of about 98 atoms (starting temperature 3900 to 4500 K) at 85 to 99 K/ps, with its pressure corrected to DFT's, to 45% of their starting temperature, and then to 300 K in a few ps. VASP, in r²SCAN+rVV10 without spin, then relaxed each glass's atoms and volume at 0 K. Springs kept the hot anions from pairing. So fast a quench leaves more disorder than a real glass has, and the composition may really crystallise or unmix.", "cell": "Number 5 of 6. One cell's values scatter about the glass's.", "atoms_in_the_cell": {"Hf": 3, "O": 69, "Ta": 18, "Ti": 9}, "structure": {"method": "A learned potential's quench, last relaxed in r²SCAN+rVV10 by our DFT code.", "cubic_cell_side_angstrom": 10.946, "positions_angstrom": {"Hf": [[1.62, 2.12, 0.18], [4.88, 5.32, 10.56], [4.48, 3.19, 7.39]], "O": [[3.76, 4.09, 5.79], [5.15, 10.66, 10.84], [4.73, 6.44, 6.12], [0.47, 4.07, 0.39], [4.86, 10.24, 7.18], [0.79, 6.32, 2.26], [9.81, 9.86, 1.46], [6.9, 1.69, 0.83], [10.42, 4.12, 3.05], [9.57, 5.02, 7.8], [9.21, 4.87, 10.57], [6.5, 5.9, 0.93], [2.51, 8.69, 1.24], [5.33, 3.5, 0.56], [5.72, 1.73, 8.74], [3.29, 8.33, 7.49], [7.49, 8.22, 0.63], [9.82, 2.69, 9.0], [8.47, 8.69, 6.37], [6.37, 7.26, 3.25], [7.43, 6.45, 6.51], [7.21, 10.57, 1.93], [3.37, 10.78, 3.85], [1.99, 6.22, 6.28], [4.6, 7.47, 10.47], [2.97, 9.84, 9.62], [9.98, 10.54, 5.17], [1.96, 0.68, 1.61], [10.32, 7.87, 4.07], [3.05, 5.38, 0.45], [6.28, 8.17, 8.19], [6.54, 3.91, 7.3], [3.49, 1.91, 10.59], [9.81, 9.93, 8.33], [9.66, 2.67, 5.13], [8.19, 8.95, 3.58], [4.36, 4.47, 8.9], [0.95, 0.94, 9.62], [1.06, 9.62, 3.32], [9.34, 0.62, 3.14], [6.83, 5.68, 9.5], [10.73, 0.95, 7.26], [5.92, 8.59, 5.36], [0.86, 3.49, 6.78], [1.43, 1.96, 4.33], [9.87, 2.05, 1.08], [1.63, 10.27, 6.76], [8.28, 5.99, 4.14], [3.09, 7.81, 4.35], [8.71, 7.39, 9.31], [1.48, 3.35, 9.29], [10.92, 8.01, 6.9], [4.79, 9.1, 2.05], [9.03, 6.16, 1.78], [8.14, 1.55, 7.02], [10.54, 5.45, 5.28], [7.25, 2.02, 3.76], [2.27, 3.15, 2.0], [3.69, 5.69, 3.06], [5.35, 1.88, 6.09], [7.16, 10.9, 5.42], [5.86, 4.4, 3.31], [7.42, 10.58, 8.42], [7.84, 3.87, 1.92], [0.71, 5.89, 8.79], [8.8, 0.47, 10.31], [3.03, 1.62, 7.68], [4.53, 1.85, 2.63], [1.75, 4.69, 4.16]], "Ta": [[8.55, 1.18, 4.81], [9.21, 0.92, 8.5], [10.15, 9.71, 3.3], [3.35, 5.75, 5.01], [5.32, 1.57, 10.57], [10.2, 6.16, 3.41], [6.27, 0.58, 6.94], [7.49, 7.72, 4.91], [0.29, 6.23, 6.95], [6.12, 2.75, 2.36], [9.63, 3.84, 1.34], [0.48, 3.42, 4.96], [10.75, 4.35, 9.42], [8.07, 8.78, 8.19], [3.97, 9.06, 0.11], [2.24, 5.05, 2.07], [2.95, 9.14, 3.11], [7.63, 5.22, 7.83]], "Ti": [[1.29, 1.89, 8.07], [6.71, 8.91, 2.13], [8.7, 0.42, 1.16], [2.72, 1.41, 3.03], [4.98, 8.08, 6.88], [8.0, 6.58, 10.93], [7.05, 5.6, 2.7], [3.11, 10.08, 7.85], [10.84, 9.95, 6.73]]}}, "density": {"method": "The volume that VASP's r²SCAN+rVV10 gave after the learned potential's quench.", "known_error": "It was 4% from the measured density (root mean square) in 45 oxide glasses and dense films.", "g_per_cm3": 6.74}, "thermal_conductivity": {"method": "Calculated by the harmonic theory of Allen and Feldman, in r²SCAN+rVV10 without spin, by our plane-wave PAW DFT code. That relaxed the cell's atoms again at its volume, to 0.003 eV/Å, and found its force constants by perturbation theory, at 500 eV and Γ. They were interpolated to 4×4×4 wavevectors, with the long-ranged forces of the Born charges. A mode's diffusivity sums its couplings to the others by the heat flux, and we gave that sum's delta function a Gaussian's standard deviation of 1.1 meV, which is four spacings of the lower half of the modes. The modes have Bose–Einstein statistics, and the structure is frozen at every temperature. Anharmonicity, the long free paths of sound waves, any electrons' heat and a film's interfaces are left out.", "known_error": "It usually reads low, and it failed its check on films. For about 55 bulk oxide glasses at room temperature, it gave a median 0.8 of the measured value, and 0.65 to 1.1 for eight in ten. About a quarter of those were measured as diffusivities, which we multiplied by our own heat capacities. For 19 oxide and nitride films the median was 0.8 too, but that range was 0.5 to 1.6, and it predicted the changes between one laboratory's films no better than assuming none. In–Zn and In–Ga–Zn oxides read 0.45 to 0.75, and no oxide of Hf or Zr could be checked. Other temperatures are nearly unchecked, and the cold values can be much lower still, as Si₃N₄'s was at 100 K.", "at_300_k_w_per_m_k": 0.702, "along_x_y_and_z_at_300_k_w_per_m_k": [0.686, 0.725, 0.693], "by_temperature_w_per_m_k": {"100 K": 0.353, "150 K": 0.482, "200 K": 0.577, "250 K": 0.648, "300 K": 0.702, "400 K": 0.772, "500 K": 0.814, "600 K": 0.84}}, "dielectric_response": {"method": "Perturbation theory in r²SCAN+rVV10 by our DFT code, on a shifted 2×2×2 mesh, with the ions' part from the harmonic modes at Γ. One soft mode can dominate that part in a cell.", "known_error": "These weren't themselves checked against measurements. In 356 oxide cells both constants were a median 2% above those of a method in VASP, whose static constant erred by about 25% against measured oxides. That one was 1.6 to 1.8 times too high for five of nine films with much La or Zr, and only 0.4 to 0.6 of the four highest measured constants, those of Nb₂O₅, SrTa₂O₆, LaLuO₃ and a bismuth borate.", "electronic_dielectric_constant": 4.49, "static_dielectric_constant": 19.1, "mean_born_charges_e": {"Hf": 5.6, "O": -2.48, "Ta": 6.04, "Ti": 5.08}}, "run_times": ["r²SCAN+rVV10 relaxation, perturbation theory with a field and Allen–Feldman sums in our DFT code (99 atoms): 718 s on 16 vCPUs (AMD EPYC)."]}